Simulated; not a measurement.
{"formula": "BiMn2Cl8", "space_group": "P-1", "property": "relaxed structure and formation energy", "method": {"name": "r²SCAN+U+rVV10 (U = 1.7 eV on Mn)", "program": "dft", "known_error": "On oxides and halides with a U in our tests, it missed measured formation enthalpies by 0.03 eV per atom and volumes by 2% on average. Its competing phases and elements may have used any of our builds. Put on one zero, their energies agreed within 0.13 meV per atom in nine of ten, but about one magnetic run in fifty ended in another state."}, "notes": ["A learned potential took the relaxation's first steps, and DFT finished it. No distortion of lower symmetry was looked for, except any that an order of spins or orbitals brings, so the crystal may be unstable against one.", "The values with spin–orbit coupling rest on a further run, with no atom moved and the spins started along c. All the others leave it out. In our tests on four compounds of Pb, formation energies lay 0.12 eV per atom below measured enthalpies on average without the coupling, and 0.03 below with it.", "The hull is built from a list of measured and predicted phases of these elements, in the same method. Most of those were relaxed by a learned potential and then loosely by DFT, which in a few left the potential's cell as it was.", "The energies of the metals with a U, and of O₂, F₂ and Cl₂, each have a shift that is fitted to measured formation enthalpies.", "A label such as Cl1 counts that element's sites, in the structure's order.", "The formation energy is relative to rhombohedral Bi, Mn's fitted energy and Cl₂'s fitted energy.", "Our list of phases has no other structure of this formula, so none was compared.", "Its gap is called direct or indirect in the zone of the magnetic cell, which is twice as large as the crystal's primitive cell and folds its bands.", "In our tests on five chlorides and bromides, the gap in r²SCAN with a U was up to 1.5 eV too narrow.", "r²SCAN+U+rVV10 can choose the wrong magnetic order, or give one to a crystal that really has none."], "caution": "Some of these results are doubtful; see the notes after them.", "values": {"formation_energy_eV_per_atom": -1.26, "energy_above_hull_meV_per_atom": 58, "band_gap_eV": 0.08, "gap_is_direct": true, "least_direct_gap_eV": 0.08, "density_g_per_cm3": 3.37, "volume_Å3_per_atom": 26.98, "magnetic_order": "antiferromagnetic", "kind_of_order_is_decided_in_this_method": true, "net_moment_μB_per_formula_unit": 0.0, "formation_energy_with_spin_orbit_eV_per_atom": -1.22, "band_gap_with_spin_orbit_eV": 0.08, "dimensions_of_bonding": 2, "is_polar": false, "nearest_neighbours_Å": {"Mn–Cl": 2.34, "Bi–Cl": 2.7}, "neighbours": {"Bi": "6 Cl (4 at 2.70 and 2 at 2.73 Å) [BiCl₆ octahedron, angles 86 to 94°]", "Mn": "6 Cl (5 at 2.34 to 2.52 and 1 at 2.89 Å) [MnCl₆ octahedron, uneven bonds, angles 81 to 102°]", "Cl1": "1 Mn at 2.38 Å and 1 Bi at 2.73 Å (Mn–Cl–Bi 126°)", "Cl2": "2 Mn at 2.34 and 2.52 Å (102° apart)", "Cl3": "3 Mn (2 at 2.45 and 1 at 2.89 Å, the nearest two 98° apart)", "Cl4": "2 Bi at 2.70 Å (89° apart)"}, "shortest_distances_of_other_pairs_Å": {"Mn–Mn": 3.69, "Bi–Bi": 3.78}, "lowest_mixture_of_other_formulas": [{"formula": "BiCl3", "space_group": "Cmc2_1", "share_of_atoms": 0.364, "formation_energy_eV_per_atom": -1.146, "structure_is_from": "our own calculations"}, {"formula": "MnCl3", "space_group": "P-1", "share_of_atoms": 0.364, "formation_energy_eV_per_atom": -1.253, "structure_is_by_analogy": true}, {"formula": "MnCl2", "space_group": "R-3m", "share_of_atoms": 0.273, "formation_energy_eV_per_atom": -1.635, "structure_is_from": "the Materials Project"}], "energy_above_that_mixture_meV_per_atom": 58}, "structure": {"cell": {"a": 3.784, "b": 8.884, "c": 8.976, "alpha": 91.03, "beta": 99.43, "gamma": 94}, "sites": [["Bi", "1a", 0, 0, 0], ["Mn", "2i", 0.2368, 0.3333, 0.4028], ["Cl", "2i", 0.102, 0.2803, 0.1379], ["Cl", "2i", 0.2318, 0.8232, 0.5295], ["Cl", "2i", 0.3327, 0.4639, 0.6508], ["Cl", "2i", 0.446, 0.1081, 0.8143]], "relaxed_in": "r²SCAN+U+rVV10 (U = 1.7 eV on Mn)", "before_relaxation": {"source": "a calculated one from the Alexandria database", "space_group": "P-1", "cell": {"a": 3.901, "b": 9.204, "c": 9.793, "alpha": 95.72, "beta": 97.35, "gamma": 97.6}, "sites": [["Bi", "1a", 0, 0, 0], ["Mn", "2i", 0.2749, 0.3259, 0.4049], ["Cl", "2i", 0.1431, 0.2705, 0.1618], ["Cl", "2i", 0.233, 0.817, 0.5482], ["Cl", "2i", 0.3457, 0.4583, 0.6344], ["Cl", "2i", 0.4863, 0.1126, 0.8458]]}}, "notes_on_the_results": {"notes": ["Through its 6 Cl, Bi shares edges with 2 Bi, and corners with 2 Mn. Through its 6 Cl, Mn shares edges with 4 Mn, and a corner with 1 Bi.", "The strongest bonds, judged by their lengths, form layers, and the shortest contact between those is Cl–Cl at 3.53 Å.", "Occupations of the d shells' natural orbitals, out of 1 for each spin, with U = 1.7 eV on Mn: Mn, majority 1.00 × 3, 0.99, 0.83 and minority 0.16, 0.10, 0.05, 0.04, 0.03.", "The electrons with a U may settle in several states, and this is the lowest that a search found in this cell.", "Spin–orbit coupling changes the gap by at most a third, and on average narrows the direct gaps by under a third of the least one, so the bands are taken not to be inverted by it."]}, "run_times": {"relaxation_and_ground_state": ["The learned potential PET-OMat, first guess at the structure, which DFT may not use (11 atoms): 14 s on 4 vCPUs (Intel Xeon).", "r²SCAN+U+rVV10 single point, 2 runs (11 atoms, 24 k-points, spin-polarised): 24 to 28 s each on 4 vCPUs (Intel Xeon).", "r²SCAN+U+rVV10 single point, 31 runs (spin-polarised, light settings): from 7 s (22 atoms, 12 k-points) to 74 s (44 atoms, 30 k-points) on 16 vCPUs, summing to 11 min.", "r²SCAN+U+rVV10 search for the lowest filling of the orbitals (11 atoms, 12 k-points, spin-polarised, light settings): 55 s on 4 vCPUs (Intel Xeon).", "r²SCAN+U+rVV10 search for the lowest filling of the orbitals (22 atoms, 8 k-points, spin-polarised, light settings): 16 s on 16 vCPUs (Intel Xeon).", "r²SCAN+U+rVV10 relaxation, 5 runs (spin-polarised): from 48 s (11 atoms, 72 k-points, 10 steps) to 2.1 min (22 atoms, 168 k-points, 4 steps) on 16 vCPUs (Intel Xeon), summing to 6.2 min.", "r²SCAN+U+rVV10 single point with band energies, 4 runs (22 atoms, spin-polarised): from 48 s (48 k-points, bands at 12 k-points) to 3.2 min (168 k-points, bands at 198 k-points) on 16 vCPUs (Intel Xeon), summing to 7.4 min.", "r²SCAN+U+rVV10+SOC single point with band energies, 2 runs (22 atoms, 48 k-points): 2.1 min (bands at 12 k-points) and 2.8 min (with a search for the band edges over many further k-points) on 16 vCPUs (Intel Xeon).", "Together these used 8.1 vCPU-hours."]}}